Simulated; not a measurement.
{"formula": "La3RuAg", "space_group": "P-1", "property": "electric field gradients and quadrupole couplings", "method": {"name": "r²SCAN", "program": "dft", "known_error": "In our tests on 74 crystals, 83 quadrupole couplings of various elements lay typically 10% from the measured ones, and within 25% four times in five, though small ones can be far off."}, "notes": ["The gradients are for atoms at rest. Vzz is the tensor's principal value of largest size. A coupling is the size of eQVzz/h, for the isotope's tabulated quadrupole moment Q (Stone, IAEA, INDC(NDS)-0833, 2021). A site's number counts its element's sites in the structure's order."], "caution": "Some of these results are doubtful; see the notes after them.", "values": {"sites": {"La1": {"Vzz_1e21_V_per_m2": 4.55, "asymmetry": 0.7, "Vzz_axis": "at 74° to its shortest bond (to Ru)", "isotope": "139La", "quadrupole_coupling_size_MHz": 22.7, "highest_NQR_line_MHz": 4.61}, "La2": {"Vzz_1e21_V_per_m2": 8.81, "asymmetry": 0.33, "Vzz_axis": "at 19° to its shortest bond (to Ru)", "isotope": "139La", "quadrupole_coupling_size_MHz": 43.9, "highest_NQR_line_MHz": 9.3}, "La3": {"Vzz_1e21_V_per_m2": -6.82, "asymmetry": 0.78, "Vzz_axis": "at 81° to its shortest bond (to Ru)", "isotope": "139La", "quadrupole_coupling_size_MHz": 34.0, "highest_NQR_line_MHz": 6.82}, "Ru": {"Vzz_1e21_V_per_m2": -12.4, "asymmetry": 0.93, "isotope": "101Ru", "quadrupole_coupling_size_MHz": 137, "highest_NQR_line_MHz": 36.7}, "Ag": {"Vzz_1e21_V_per_m2": 3.91, "asymmetry": 0.73}}}, "structure": {"cell": {"a": 5.935, "b": 6.851, "c": 8.642, "alpha": 66.49, "beta": 76.38, "gamma": 65.73}, "sites": [["La", "2i", 0.0581, 0.1511, 0.1264], ["La", "2i", 0.3522, 0.1941, 0.676], ["La", "2i", 0.3949, 0.4638, 0.2284], ["Ru", "2i", 0.4148, 0.8492, 0.9602], ["Ag", "2i", 0.105, 0.763, 0.515]], "relaxed_in": "r²SCAN", "starting_structure": "a calculated one from the Alexandria database"}, "ground_state": {"method": "r²SCAN", "program": "dft", "energy_above_hull_meV_per_atom": 39, "magnetic_order": "none"}, "notes_on_the_results": {"notes": ["At Ru and Ag, a coarser mesh of k-points may change the gradient by up to a quarter, or by 0.04 × 10²¹ V/m² where it is small.", "Where the asymmetry is near 1, Vzz's sign and axis say little.", "The remaining notes are on the crystal's structure and ground state.", "The crystal lies 39 meV per atom above another structure of this formula, one from Alexandria in space group Pnma."]}, "run_times": {"this_property": ["r²SCAN single point with electric field gradients, 2 runs (10 atoms): 59 s (693 k-points) and 87 s (1,440 k-points) on 16 vCPUs (AMD EPYC)."]}}